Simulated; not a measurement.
{"formula": "BaLaAgSe2S", "space_group": "Cmcm", "property": "point defect", "of": {"defect": "Ag vacancy"}, "method": {"name": "r²SCAN+rVV10 supercell at one k-point, searched from several starting structures in PBEsol, corrected for its size, and set against HSE06's band edges", "program": "VASP 6.6.1, with our DFT code for the band edges and the permittivity, and pydefect 0.10.1 for the correction"}, "notes": ["Charges from +1 to −1 were calculated, in a supercell of 48 atoms whose images lie 9.6 Å apart. There, at one mean-value k-point, away from Γ, VASP relaxed eight defect structures with PBEsol, and then, with r²SCAN+rVV10, the best at each charge that the defect held. A relaxation stops, often at its first step in the second functional, once it is predicted to gain under 4 meV more in the first or 8 meV in the second, and that gain is counted. One that runs out of steps may have up to 50 meV left. The size correction (after Kumagai and Oba) uses a static permittivity of 12.4 to 15.5 by axis.", "The remaining notes are on the crystal's structure and ground state.", "r²SCAN+rVV10 puts Cu's and Ag's filled d levels too high, so such a compound's gap is typically 0.6 to 1.1 eV too narrow, and can close."], "caution": "Some of these results are doubtful; see the notes after them.", "structure": {"cell": {"a": 4.343, "b": 14.02, "c": 10.804}, "sites": [["Ag", "4c", 0, 0.4732, 0.25], ["Ba", "4c", 0, 0.7399, 0.25], ["La", "4a", 0, 0, 0], ["Se", "8f", 0, 0.3567, 0.0588], ["S", "4c", 0, 0.0755, 0.25]], "relaxed_in": "r²SCAN+rVV10", "starting_structure": "a calculated one from the Open Quantum Materials Database"}, "values": {"host_band_gap_eV": 2.31, "stable_charges": [1, -1], "further_charges_may_be_stable": true, "transition_levels": [{"charges": "+1/-1", "above_valence_band_eV": 0.43, "below_conduction_band_eV": 1.88}], "formation_energy_with_fermi_level_at_valence_band_top_eV": {"+1": 0.57, "-1": 1.42}, "formation_energy_with_fermi_level_in_mid_gap_eV": 0.27, "growth_for_these_energies": {"favours_the_defect": "most", "chemical_potentials_from_elements_at_0_K_eV": {"Ag": -0.27}, "in_equilibrium_with": ["solid BaSe from the Materials Project", "solid LaSeS from the Materials Project"]}, "opposite_growth": {"chemical_potentials_from_elements_at_0_K_eV": {"Ag": 0.0}, "in_equilibrium_with": ["elemental Ag"], "adds_to_formation_energy_eV": 0.27}}, "ground_state": {"method": "r²SCAN+rVV10", "program": "our DFT code", "energy_above_hull_meV_per_atom": 0, "magnetic_order": "none"}, "notes_on_the_results": {"notes": ["Aligned by the mean electrostatic potential, HSE06's valence-band top lies 0.33 eV below r²SCAN+rVV10's, and its conduction-band bottom 0.12 eV above r²SCAN+rVV10's, whose gap is 1.86 eV with the supercell's settings. Unless it is said below, a deep level stays put while those edges move, so its depth changes by that edge's shift.", "The level (+1/−1) takes more than one electron at once, but there the charge 0 lies 0.05 eV higher with its hole self-trapped (and its self-interaction taken out), so near that a negative U isn't shown.", "At a charge of −1, its 2 nearest S (at first 2.60 Å away) move about 0.05 Å outwards, and its 2 nearest Se (at first 2.63 Å away) move about 0.05 Å inwards. At a charge of +1, its 2 nearest S (at first 2.60 Å away) move about 0.1 Å outwards, and its 2 nearest Se (at first 2.63 Å away) move about 0.85 Å inwards, and two Se have formed a bond of 2.40 Å.", "The following capture's numbers are only for information, and aren't settled, since one of its two states is never stable. At a charge of 0 the defect can capture an electron from the conduction-band bottom, which frees 1.94 eV. The atoms then move, by 6.4 amu^½ Å in mass-weighted distance, and give 0.78 eV to phonons, so the emission peaks at 1.16 eV. Of that relaxation, 0.17 eV is the correction for the cell's size, mostly for the ions' polarisation beyond it. The motion and its forces are only those within the cell. By the forces that set off that motion, the phonons' mean energy is 15 meV, and so the Huang–Rhys factor is 50. That makes the band 0.26 eV wide at half its height in the cold, and 0.48 eV at 300 K. The two states' parabolas cross 0.43 eV up, which is the classical barrier to capture without light. Any error in HSE06's gap passes into these energies. This capture is at the level (0/−1), 0.37 eV above the valence-band top and 1.94 eV below the conduction-band bottom. That isn't among the levels above, since the state at a charge of 0 misses being stable by 0.05 eV where it comes nearest. In that state the hole traps itself. It is shared by two Se, which close from 4.09 to 3.31 Å and hold 39% and 38% of its orbital.", "Much of the conduction-band bottom lies on La, whose 4f levels r²SCAN+rVV10 misplaces, so the defect's levels are less sure than usual.", "With the Fermi level at the valence-band top, the formation energy is 1.05 eV at a charge of 0. By these runs that charge is never stable.", "With the Fermi level less than 0.89 eV below the conduction-band bottom its energy is below zero, so it would form until it had pushed the Fermi level back."], "on_the_method": {"known_error": "This sort of defect wasn't checked systematically, but donors' levels deeper than 0.1 eV were 0.4 eV from measured ones on average, and anion vacancies' 0.6 eV; formation energies were 0.5 eV off for Schottky and Frenkel pairs, nearly all in halides, and a like calculation of neutral oxygen vacancies was 0.8 eV off."}}, "run_times": {"this_property": ["Our DFT code, r²SCAN single point, 2 runs (12 atoms): 12 s (48 k-points) and 18 s (144 k-points) on 4 vCPUs (AMD EPYC).", "Our DFT code, r²SCAN single point with band energies (12 atoms, 48 k-points, bands at 52 k-points): 10 s on 16 vCPUs (AMD EPYC).", "Our DFT code, r²SCAN single point with band energies, 2 runs (12 atoms, 48 k-points): 13 s (bands at 16 k-points) and 14 s (bands at 8 k-points) on 4 vCPUs (AMD EPYC).", "Our DFT code, HSE06 single point with band energies (12 atoms, 48 k-points, bands at 2 k-points): 4.6 min on 16 vCPUs (Intel Xeon).", "Our DFT code, r²SCAN single point with band energies (12 atoms, 81 k-points, bands at 4 k-points): 21 s on 4 vCPUs (Intel Xeon).", "Our DFT code, r²SCAN DFPT Γ-point phonons, permittivity and Born charges with their ground state (12 atoms, 48 k-points, further k-points of its own for the field's response): 55 s on 16 vCPUs (AMD EPYC).", "pydefect, finite-size charge corrections, 12 runs: 2 to 3 s each on 4 vCPUs, summing to 29 s.", "Its runs, timed or not, include those on the perfect crystal, and any on an element, but not those behind its hull of competing phases."]}}